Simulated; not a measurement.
{"formula": "CaGe2O5", "space_group": "P-1", "property": "vacancy", "of": {"defect": "Ge vacancy", "site": ["Ge", "2i", 0.3113, 0.6807, 0.7421], "charge": 0}, "method": {"name": "r²SCAN supercell, relaxed in a fixed cell", "program": "dft", "known_error": "In 25 pure metals the vacancy's energy was 0.3 eV from the measured one on average and up to 1.1 eV off, and five vacancies other than O's in compounds with a gap were 0.2 to 1.1 eV too low; no alloy or metallic compound was checked, and of magnetic compounds only two oxides, whose O vacancies were 0.3 and 0.9 eV too high."}, "notes": ["It is in a supercell of 96 atoms that repeats every 11.0 Å.", "In the compound the chemical potential of Ge is at most its element's, and wherever it is lower, the vacancy costs less by as much.", "Only the neutral defect was calculated, though in a crystal with a gap a charged one may cost less.", "An element's sites are numbered in the order in which the structure lists them.", "The remaining notes are on the crystal's structure and ground state.", "The gap in r²SCAN is typically 20 to 30% too narrow, by our tests."], "values": {"formation_energy_with_its_atom_put_in_its_element_eV": 8.92, "element_as": "Ge (space group Fd-3m)", "change_of_net_moment_muB": 0.0}, "structure": {"cell": {"a": 5.424, "b": 5.536, "c": 6.882, "alpha": 105.19, "beta": 101.96, "gamma": 106.73}, "sites": [["Ca", "2i", 0.3387, 0.6807, 0.2308], ["Ge", "1a", 0, 0, 0], ["Ge", "1b", 0, 0, 0.5], ["Ge", "2i", 0.3113, 0.6807, 0.7421], ["O", "2i", 0.068, 0.9299, 0.2459], ["O", "2i", 0.0787, 0.6851, 0.8849], ["O", "2i", 0.2597, 0.3571, 0.5812], ["O", "2i", 0.3, 0.8867, 0.589], ["O", "2i", 0.3777, 0.2346, 0.0656]], "relaxed_in": "r²SCAN", "starting_structure": "a measured one from the Crystallography Open Database"}, "ground_state": {"method": "r²SCAN", "program": "dft", "energy_above_hull_meV_per_atom": 0, "magnetic_order": "none"}, "notes_on_the_results": {"notes": ["Of the sites that DFT relaxed, the cheapest is Ge3. With no atom moved, it would take 13.63 eV in a run without spin, and perhaps far less with spin.", "Relaxing moves the nearest atoms: 4 O by between 0.91 Å inwards and 0.18 Å outwards. That counts only the distance from the site, and the whole move is up to 1.81 Å. The distances that shorten by 0.4 Å or more, to under 3.6 Å, are 1 Ca–O from 2.85 to 2.35 Å, 2 O–O from 2.89 to 1.44 Å, 1 Ca–O from 3.71 to 2.97 Å, 1 Ca–O from 4.24 to 3.39 Å, 1 Ge–O from 4.31 to 2.80 Å, 1 Ge–O from 4.71 to 3.08 Å and 4 more, which may include new bonds.", "The crystal's gap in r²SCAN is 3.47 eV, and the vacancy leaves 4.0 electrons in it, about 0.7 eV above the valence band.", "A learned potential (PET-OMat) gave DFT its first guess. It also pushed the atoms around this vacancy to look for other minima, and the lowest that it reached in that way led DFT to the form that counts. Such a search can miss a still lower one. Six further starting structures for DFT, on one of the sites, had a new bond or two between the vacancy's anions. Those gave no clearly lower form. Also relaxed: Ge3 from a starting structure with bonded anions, 0.64 eV higher (its largest move is O's 1.54 Å, its shortest new contact is O–O at 1.45 Å and its highest filled level lies about 0.9 eV above the valence band); Ge3 from a starting structure with bonded anions, 0.78 eV higher (its largest move is O's 1.82 Å, its shortest new contact is O–O at 1.38 Å and its highest filled level lies about 1.0 eV above the valence band); Ge3 from its first guess, 0.80 eV higher (its largest move is O's 0.72 Å and its shortest new contact is O–O at 1.49 Å); Ge3 from a starting structure with bonded anions, 1.24 eV higher; Ge3 from a starting structure with bonded anions, 1.55 eV higher. Further sites were relaxed only with that potential, which puts Ge1 and Ge2 higher, though it can misrank them."]}, "run_times": {"this_property": ["The learned potential PET-OMat, relaxations of a supercell with a vacancy (95 atoms, 3 defect positions): 1.8 min on 16 vCPUs (AMD EPYC).", "r²SCAN relaxation in a fixed cell, 13 runs (8 k-points): from 61 s (96 atoms, 6 steps) to 2.6 min (95 atoms, 16 steps) on 16 vCPUs (AMD EPYC), summing to 23 min.", "r²SCAN single point, 21 runs: from 9 s (16 atoms, 162 k-points) to 91 s (95 atoms, 3×3×3 k-mesh) on 16 vCPUs, summing to 22 min.", "r²SCAN single point (16 atoms, 48 k-points): 15 s on 4 vCPUs (AMD EPYC).", "Together these used 13 vCPU-hours.", "Its runs, timed or not, include those on the perfect crystal, but not any shared ones behind its element's energy."]}}